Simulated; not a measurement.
{"subject": "A step of wet etching: the Ge–Si bond of GeH(SiH₃)₂–SiH₃, attacked in water by H₂O₂ with HCl, as an oxidant, with 3 further water molecules", "context": "The cluster is a free molecule that stands for one site of SiGe, with no lattice to hold it. The etchant is met in the SC-2 clean. Clusters and etchants are crossed systematically, so this needn't be a workable etch, and one step's rate isn't a film's etch rate.", "cluster_smiles": "[SiH3][GeH:1]([SiH3])[SiH3:2]", "etchant_smiles": "[OH:3][OH:4].Cl", "numbered_atoms": "1 is the centre, 2 leaves it, and 3 or an atom like it attacks, and parts from 4. Protons on N, O, S and halogens are free to move, so the names are of the starting forms.", "total_charge": 0, "method": {"search": "A learned potential (OrbMol-v2), with a correction for the solvent that we fitted to DFT, searched at random for the complexes, intermediates and saddles, with protons passing directly or by way of the other molecules. It kept only paths on which the named etchant breaks the named bond, though a water may bind the centre too, and which leave the cluster's other bonds whole. So an attack by another of the molecules, on another bond or on a capping group may be faster. Most of that search ran on a quicker network that we taught to copy the potential, which then refined the lowest. A further search sought only a 1,2-shift, in which the oxidant's O binds one end of the bond, and the other end moves on to it as the oxidant splits. All structures are closed shells, so no path by way of radicals, or of the solid's own electrons and holes, was searched.", "structures_and_vibrations": "B3LYP-D4 in PySCF, in a C-PCM continuum of water with SMD's radii (but at least 2 Å for metals), then converged the lowest candidates, followed each saddle downhill to both its ends by relaxations in short steps, and gave the vibrations, by differences of its forces. Its basis is def2-SVP on H to F, and def2-TZVP on heavier atoms without the main groups' f functions, with diffuse functions on N, chalcogens and halogens. Every structure, vibration and energy here is from DFT or beyond. ", "energies": "Final energies are single points by PySCF, in the def2-TZVPD basis with density fitting, in SMD's continuum of water at 25 °C, with SMD18's radii for Br and I and at least 2 Å for each metal. Elements past Kr have def2's scalar-relativistic core potentials, and there is no other relativity, no spin–orbit coupling and no counterpoise correction. The second continuum is C-PCM, with 1.2 times the van der Waals radii (1.32 Å for H, and at least 2.4 Å for metals) and no surface tensions. The values in a vacuum are on the same structures. There most ions with two or more negative charges don't bind their last electrons, which only the basis holds in. CCSD(T) is a composite estimate of its basis limit in a vacuum, with ωB97M-V's solvation energy added: Hartree–Fock in quadruple zeta, MP2's correlation extrapolated from triple and quadruple zeta (both by PySCF), and Psi4's DLPNO-CCSD(T) less its local MP2 in triple zeta, with its normal cut-offs, but for a tight one on pairs and looser ones on triples. The bases are jun-cc-pV(n+d)Z for H, B to F and Al to Cl, cc-pwCVnZ for the d block, and aug-cc-pwCVnZ less its highest diffuse shell for the heavier p block, with core potentials from Cu on. The d block's outer cores and the heavier p block's d shells are correlated, and other cores are frozen. On 14 small reactions of ours, the local approximation was 0.014 eV (0.6% of their mean size) from canonical CCSD(T) on average, and at most 0.04 eV (3%), and bound every complex a little too weakly.", "charges_and_bond_orders": "Charges, Wiberg's bond orders (both in intrinsic atomic orbitals) and frontier levels are ωB97M-V's in SMD. Atoms are numbered by their lines in that point's own structure, and angles are in degrees.", "free_energies": "A free energy adds to each method's energy the zero-point and thermal terms of a rigid rotor and harmonic oscillator, with Grimme's free-rotor entropy for soft modes, at 1 mol/L. Each state is the lowest arrangement that was found for it, with no symmetry number or entropy of conformers, so values are for one bond. Changes of conformer and of hydrogen bonds, the moves of protons away from an intermediate's centre or within the reactants' and products' complexes, and a metal's uptake of water are all taken to be fast.", "barriers_and_rates": "The barrier is the largest rise in free energy along the path, from the separate reactants, their complex, or any intermediate that is reached before that rise's top. B3LYP-D4, with estimated thermal terms, judges which minima off the path are so reached. But where such a minimum seemed deep enough to raise the barrier, and its way in lay within about 30 kJ/mol of that top, ωB97M-V at 25 °C settles it for all methods. Every method's barrier is along the path that is lowest by ωB97M-V, which needn't be its own lowest. Rates are Eyring's, with no tunnelling or recrossing. The continuum is that of pure water at 25 °C at every temperature, which is a rough stand-in for a hot or concentrated bath, and its own entropy is counted in the energy. Bringing molecules together costs a gas's entropy here, so a barrier from the separate reactants probably grows too fast with temperature, by roughly 15 kJ/mol in 100 K, and these rates give no reliable activation energy."}, "known_errors": "These calculations missed their check against measurements, in every method. On 31 measured rates of molecules in water, ωB97M-V's barriers are 13 kJ/mol (17%) off on average, which is over a hundredfold in rate. It orders 49 of 53 clearly different pairs of molecules' rates rightly, but its differences are about as far off as the measured ones are large. Against 19 etch rates of Si, Ge and their compounds, each taken as one site's barrier, it's 27 kJ/mol (30%) off, and orders only 16 of 21 clear pairs rightly, so it doesn't predict selectivities. Its 22 activation energies are 30 kJ/mol (51%) too low on average. No molecule tested an oxidation, fluoride's attack on Si, or any bond of Si or Ge but Si–O, and nothing tested HfO₂, ZrO₂, a low-k film or any III–V compound but AlN. For bonds of Ge, ωB97M-V rightly makes SiGe slower than Si in TMAH, but with a barrier 40 kJ/mol (46%) too high. That of Ge in H₂O₂ is 57 (83%) too high, which wrongly makes it slower than Si there, though it really etches far faster. In our oxidations by peroxides, ωB97M-V is on average 14 kJ/mol (about 12% of the barrier) above CCSD(T) at 100 highest saddles whose O–O is over 1.7 Å, by up to 49, but on average level with it at 292 shorter ones. So a barrier with a long O–O is probably too high, and its choice between two mechanisms with unlike O–O lengths is unreliable. The products' complex is the lowest oxidised form that was found, which may lie further steps beyond the last saddle. In our own tests, three new searches in place of the one, with an earlier and less thorough way of following them up, moved 102 barriers by 4 kJ/mol (6%) on average, 13 of them by over 10, and by at most 26. Converging and vibrating the structures again in a triple-zeta basis on every atom moved 21 smaller cases' barriers by 1.2 kJ/mol (1.4%) on average, and by at most 4. The forces leave out the grid's response. Adding it, on a finer grid, moved 34 structures' free energies by 0.3 kJ/mol on average (0.4% of a typical barrier), and by at most 3.", "separate_reactants": {"about": "The zero of every level is the cluster alone at 1 mol/L, and the etchant together with its waters at 1 mol/L, each in the continuum. That leaves out the coming together of Cl⁻, H₃O⁺ and H₂O₂ from a dilute bath, whose free energy is +42 kJ/mol by ωB97M-V at 1 mol/L, from three waters round each.", "cluster": {"centre": "Ge2", "centre's_charge": -0.13, "centre's_neighbours": [{"atoms": "Ge2–Si4", "group": "SiH₃, which leaves", "length_ang": 2.391, "bond_order": 0.99, "charge": 0.45}, {"atoms": "Ge2–Si1", "group": "SiH₃", "length_ang": 2.391, "bond_order": 0.99, "charge": 0.45, "angle_from_the_leaving_atom": 110}, {"atoms": "Ge2–Si3", "group": "SiH₃", "length_ang": 2.391, "bond_order": 0.99, "charge": 0.45, "angle_from_the_leaving_atom": 110}, {"atoms": "Ge2–H8", "group": "H", "length_ang": 1.547, "bond_order": 0.97, "charge": -0.05, "angle_from_the_leaving_atom": 108}], "highest_filled_eV": -9.609, "lowest_empty_eV": 1.008}, "etchant_with_its_waters": {"molecules": "H₂O₂ + Cl⁻ + H₃O⁺ + 2 H₂O", "highest_filled_eV": -9.955}}, "mechanism": "oxidation in one step", "lowest_path_found": [{"point": "the reactants' complex", "molecules": "GeSi₃H₁₀ + H₂O₂ + Cl⁻ + H₃O⁺ + 2 H₂O", "free_energy_at_25_C_kJ_per_mol": {"ωB97M-V": 32.1, "PBE0-D3(BJ)": 30.9, "r²SCAN-D4": 33.8, "LC-ωPBE-D3(BJ)": 28.8, "ωB97M-V in C-PCM": 43.1}, "energy_without_thermal_terms_by_ωB97M-V_kJ_per_mol": -19.2, "centre": "Ge2", "centre's_charge": -0.13, "centre's_neighbours": [{"atoms": "Ge2–Si4", "group": "SiH₃, which leaves", "length_ang": 2.389, "bond_order": 0.99, "charge": 0.45}, {"atoms": "Ge2–Si1", "group": "SiH₃", "length_ang": 2.39, "bond_order": 0.99, "charge": 0.45, "angle_from_the_leaving_atom": 111}, {"atoms": "Ge2–Si3", "group": "SiH₃", "length_ang": 2.392, "bond_order": 0.99, "charge": 0.45, "angle_from_the_leaving_atom": 110}, {"atoms": "Ge2–H14", "group": "H", "length_ang": 1.542, "bond_order": 0.95, "charge": -0.07, "angle_from_the_leaving_atom": 109}]}, {"point": "saddle 1", "what": "Between the two ends of its descents, Ge2–O5 forms, Si4–O5 forms, Ge2–Si4 breaks, O5–O6 breaks, H21 moves from O9 to O6 and H29 moves from O5 to O10.", "unstable_mode_per_cm": "546i", "that_mode_mostly_changes": ["O5–O6", "Ge2–O5", "O6–H21"], "free_energy_at_25_C_kJ_per_mol": {"ωB97M-V": 139.3, "PBE0-D3(BJ)": 124.9, "r²SCAN-D4": 93.5, "LC-ωPBE-D3(BJ)": 159.2, "ωB97M-V in C-PCM": 151.5}, "energy_without_thermal_terms_by_ωB97M-V_kJ_per_mol": 87.2, "centre": "Ge2", "centre's_charge": -0.15, "centre's_neighbours": [{"atoms": "Ge2–Si4", "group": "SiH₃(O), which leaves", "length_ang": 2.516, "bond_order": 0.71, "charge": 0.67}, {"atoms": "Ge2–Si1", "group": "SiH₃", "length_ang": 2.394, "bond_order": 0.99, "charge": 0.43, "angle_from_the_leaving_atom": 104}, {"atoms": "Ge2–Si3", "group": "SiH₃", "length_ang": 2.394, "bond_order": 0.99, "charge": 0.42, "angle_from_the_leaving_atom": 105}, {"atoms": "Ge2–O5", "group": "O(O)(Si)", "length_ang": 2.659, "bond_order": 0.15, "charge": -0.53, "hydrogen_bonds_accepted": 1, "angle_from_the_leaving_atom": 41}, {"atoms": "Ge2–H14", "group": "H", "length_ang": 1.55, "bond_order": 0.95, "charge": -0.07, "angle_from_the_leaving_atom": 124}], "other_changing_bonds": [{"atoms": "Si4–O5", "length_ang": 1.828, "bond_order": 0.43}, {"atoms": "O5–O6", "length_ang": 1.636, "bond_order": 0.79}, {"atoms": "O5–H29", "length_ang": 1.504, "bond_order": 0.2}, {"atoms": "O6–H21", "length_ang": 1.422, "bond_order": 0.25}, {"atoms": "O9–H21", "length_ang": 1.07, "bond_order": 0.58}, {"atoms": "O10–H29", "length_ang": 1.046, "bond_order": 0.63}], "other_imaginary_modes_counted_as_real_per_cm": ["16i"]}, {"point": "the products' complex", "molecules": "GeSi₂H₇Cl + SiH₄O + 4 H₂O", "free_energy_at_25_C_kJ_per_mol": {"ωB97M-V": -419.9, "PBE0-D3(BJ)": -391.9, "r²SCAN-D4": -398.1, "LC-ωPBE-D3(BJ)": -412.3, "ωB97M-V in C-PCM": -423.4}, "energy_without_thermal_terms_by_ωB97M-V_kJ_per_mol": -465.1, "centre": "Ge2", "centre's_charge": 0.29, "centre's_neighbours": [{"atoms": "Ge2–Si4", "group": "SiH₃(O), which leaves", "length_ang": 3.939, "bond_order": 0, "charge": 1.0}, {"atoms": "Ge2–Si1", "group": "SiH₃", "length_ang": 2.395, "bond_order": 0.97, "charge": 0.45}, {"atoms": "Ge2–Si3", "group": "SiH₃", "length_ang": 2.392, "bond_order": 0.97, "charge": 0.46}, {"atoms": "Ge2–Cl7", "group": "Cl", "length_ang": 2.299, "bond_order": 0.72, "charge": -0.46, "hydrogen_bonds_accepted": 0}, {"atoms": "Ge2–H14", "group": "H", "length_ang": 1.534, "bond_order": 0.95, "charge": -0.06}]}], "barrier": {"at_25_C_kJ_per_mol": {"ωB97M-V": 139.3, "PBE0-D3(BJ)": 124.9, "r²SCAN-D4": 93.5, "LC-ωPBE-D3(BJ)": 159.2, "ωB97M-V in C-PCM": 151.5}, "range_over_the_methods_kJ_per_mol": 65.7, "that_range_as_percent_of_ωB97M-V's_barrier": 47, "by_ωB97M-V_it_runs": "from the separate reactants to saddle 1", "its_parts_by_ωB97M-V_kJ_per_mol": {"energy_in_a_vacuum": 120.3, "the_continuum": -33.1, "zero_point_energy": -1.5, "thermal_enthalpy": -0.6, "minus_T_times_entropy": 54.1}, "the_same_rise_by_the_structures'_B3LYP-D4_kJ_per_mol": 123.9}, "rates": [{"celsius": 25, "barrier_by_ωB97M-V_kJ_per_mol": 139.3, "log10_of_the_rate_per_second_with_1_mol_per_L_of_etchant_with_its_parts_together": {"ωB97M-V": -11.6, "PBE0-D3(BJ)": -9.1, "r²SCAN-D4": -3.6, "LC-ωPBE-D3(BJ)": -15.1, "ωB97M-V in C-PCM": -13.7}}, {"celsius": 80, "barrier_by_ωB97M-V_kJ_per_mol": 149.6, "log10_of_the_rate_per_second_with_1_mol_per_L_of_etchant_with_its_parts_together": {"ωB97M-V": -9.3, "PBE0-D3(BJ)": -7.1, "r²SCAN-D4": -2.5, "LC-ωPBE-D3(BJ)": -12.2, "ωB97M-V in C-PCM": -11.1}}], "rival_saddles": [{"between_the_same_states_as": "saddle 1", "point": "saddle 2", "what": "Between the two ends of its descents, Ge2–O6 forms, Si4–O6 forms, Ge2–Si4 breaks, O5–O6 breaks and H22 moves from O6 to O8.", "unstable_mode_per_cm": "587i", "that_mode_mostly_changes": ["O5–O6", "Si4–O6", "Ge2–O6"], "free_energy_at_25_C_kJ_per_mol": {"ωB97M-V": 140.8, "PBE0-D3(BJ)": 124.5, "r²SCAN-D4": 89.3, "LC-ωPBE-D3(BJ)": 164.2, "ωB97M-V in C-PCM": 142.3}, "energy_without_thermal_terms_by_ωB97M-V_kJ_per_mol": 87.8, "centre": "Ge2", "centre's_charge": -0.08, "centre's_neighbours": [{"atoms": "Ge2–Si4", "group": "SiH₃(O), which leaves", "length_ang": 2.507, "bond_order": 0.77, "charge": 0.56}, {"atoms": "Ge2–Si1", "group": "SiH₃", "length_ang": 2.405, "bond_order": 0.96, "charge": 0.46, "angle_from_the_leaving_atom": 96}, {"atoms": "Ge2–Si3", "group": "SiH₃", "length_ang": 2.386, "bond_order": 0.98, "charge": 0.46, "angle_from_the_leaving_atom": 122}, {"atoms": "Ge2–O6", "group": "OH(O)(Si)", "length_ang": 2.648, "bond_order": 0.16, "charge": -0.38, "hydrogen_bonds_accepted": 0, "angle_from_the_leaving_atom": 49}, {"atoms": "Ge2–H14", "group": "H", "length_ang": 1.545, "bond_order": 0.96, "charge": -0.05, "angle_from_the_leaving_atom": 105}], "other_changing_bonds": [{"atoms": "Si4–O6", "length_ang": 2.159, "bond_order": 0.25}, {"atoms": "O5–O6", "length_ang": 1.681, "bond_order": 0.73}, {"atoms": "O6–H22", "length_ang": 1.044, "bond_order": 0.64}, {"atoms": "O8–H22", "length_ang": 1.524, "bond_order": 0.2}]}], "net_reaction": {"about": "That bond's reaction with the neutral reagent, between separate molecules in the continuum with no explicit water, each at 1 mol/L but for water, which is pure. The path's own products may differ from these, as by taking up water. Against eight measured equilibria, ωB97M-V's net reactions are 28 kJ/mol (109%) too favourable for the four in which HF replaces a borate's OH, and 6 (47%) off on average for the rest.", "smiles": "OO + [SiH3][GeH]([SiH3])[SiH3] >> O + [SiH3][O][GeH]([SiH3])[SiH3]", "free_energy_at_25_C_kJ_per_mol": {"ωB97M-V": -410.6, "PBE0-D3(BJ)": -389.5, "r²SCAN-D4": -400.3, "LC-ωPBE-D3(BJ)": -403.6, "CCSD(T)": -415.7, "ωB97M-V in C-PCM": -409.4}, "energy_without_thermal_terms_by_ωB97M-V_kJ_per_mol": -423.3}, "starts_in_the_search": 14135, "doubts": ["Some of these results are doubtful; see the notes after them."], "series": ["Ge–SiH₃, with H or SiH₃ on the centre, in which what changes is the number of SiH₃ groups on the centre", "GeH–SiH₃, with SiH₃ or GeH₃ on the centre, in which what changes is the number of GeH₃ groups on the centre", "MH with three M′H₃ groups, one of which leaves, in which what changes is the elements M and M′", "GeH(SiH₃)₂–SiH₃ with each etchant"], "structures_ang": {"the separate cluster": ["Si 1.517 1.681 0.146", "Ge -0.335 0.299 -0.470", "Si 0.434 -1.801 -1.315", "Si -1.781 -0.033 1.405", "H 1.044 3.000 0.644", "H 2.298 1.022 1.225", "H 2.415 1.908 -1.017", "H -1.134 1.016 -1.584", "H 1.203 -2.516 -0.263", "H -0.711 -2.656 -1.726", "H 1.320 -1.600 -2.492", "H -2.950 -0.870 1.029", "H -2.279 1.270 1.921", "H -1.041 -0.719 2.496"], "the reactants' complex": ["Si 1.953 2.333 -1.259", "Ge 0.215 1.354 0.057", "Si 0.808 1.365 2.374", "Si -1.865 2.487 -0.257", "O -0.830 -2.467 -2.103", "O -0.005 -1.519 -2.796", "Cl -3.334 -1.040 -1.294", "O -1.964 -1.643 1.418", "O -0.013 -2.879 0.358", "O 2.283 -1.793 0.784", "H 2.190 3.739 -0.838", "H 1.591 2.326 -2.701", "H 3.217 1.569 -1.086", "H 0.069 -0.117 -0.381", "H -0.093 0.454 3.131", "H 2.211 0.923 2.579", "H 0.659 2.737 2.927", "H -1.670 3.918 0.103", "H -2.919 1.928 0.624", "H -2.311 2.421 -1.671", "H -0.754 -2.355 0.863", "H 0.341 -0.952 -2.077", "H -1.690 -1.966 -1.919", "H -2.458 -1.361 0.604", "H -1.721 -0.821 1.873", "H 0.894 -2.433 0.522", "H -0.241 -2.767 -0.620", "H 2.427 -1.034 0.195", "H 3.011 -2.405 0.590"], "saddle 1": ["Si -3.262 -0.627 2.789", "Ge -1.553 -0.859 1.128", "Si 0.015 -2.528 1.823", "Si -0.283 1.308 1.276", "O -0.727 1.089 -0.483", "O -0.286 2.342 -1.437", "Cl 0.828 -0.010 -4.615", "O 2.802 -0.089 -0.894", "O 1.906 1.837 -2.508", "O 0.414 -0.801 -1.753", "H -4.270 0.385 2.371", "H -2.676 -0.186 4.083", "H -3.976 -1.912 3.022", "H -2.242 -1.385 -0.157", "H -0.640 -3.827 2.138", "H 0.738 -2.075 3.042", "H 1.024 -2.772 0.757", "H -0.161 0.974 2.769", "H 1.180 1.463 1.006", "H -0.991 2.614 1.409", "H 0.974 2.063 -2.035", "H -0.990 2.279 -2.107", "H 0.467 -0.580 -2.742", "H 3.629 -0.571 -1.058", "H 2.800 0.138 0.052", "H 2.383 1.204 -1.893", "H 1.651 1.284 -3.316", "H 1.354 -0.720 -1.403", "H -0.105 -0.037 -1.263"], "the products' complex": ["Si 1.201 2.478 0.623", "Ge 1.749 0.161 0.376", "Si 2.649 -0.654 -1.685", "Si -0.977 1.029 -2.331", "O -0.657 0.058 -1.027", "O -2.215 -0.038 1.031", "Cl 3.685 0.098 1.615", "O -2.016 -2.787 1.191", "O -0.397 -2.692 -1.037", "O -0.913 1.169 3.161", "H 2.044 3.256 -0.319", "H -0.229 2.741 0.330", "H 1.515 2.897 2.011", "H 0.885 -0.827 1.173", "H 1.658 -0.622 -2.786", "H 3.803 0.210 -2.041", "H 3.124 -2.045 -1.483", "H -1.157 0.190 -3.540", "H 0.173 1.942 -2.546", "H -2.205 1.824 -2.081", "H -1.283 0.076 -0.224", "H -2.183 -1.010 1.203", "H -1.201 0.804 4.012", "H -1.418 -2.859 0.406", "H -1.766 0.384 1.801", "H -0.474 -1.716 -1.150", "H -0.786 -3.071 -1.840", "H -1.491 -3.111 1.938", "H -1.119 2.115 3.221"], "saddle 2": ["Si -2.331 3.605 1.180", "Ge -1.370 1.402 1.109", "Si -2.764 -0.089 -0.126", "Si 0.881 2.133 0.281", "O 1.050 -0.630 -1.806", "O 0.318 0.226 -0.559", "Cl 2.177 -4.006 0.178", "O 0.663 -1.518 1.295", "O -0.049 -2.919 -1.741", "O 3.317 -1.303 -0.880", "H -1.703 4.396 2.268", "H -2.088 4.282 -0.119", "H -3.796 3.516 1.414", "H -1.125 0.886 2.545", "H -4.155 -0.050 0.397", "H -2.781 0.341 -1.547", "H -2.263 -1.484 -0.042", "H 0.862 3.376 1.134", "H 0.877 2.638 -1.109", "H 2.139 1.468 0.690", "H 0.538 -1.538 -1.796", "H 0.473 -0.484 0.191", "H 2.002 -0.845 -1.439", "H 1.156 -2.320 0.991", "H 1.195 -1.149 2.018", "H -0.891 -2.900 -1.257", "H 0.583 -3.395 -1.146", "H 3.107 -2.212 -0.548", "H 3.981 -1.428 -1.576"]}, "notes_on_the_results": {"doubts": ["By r²SCAN-D4 and ωB97M-V in C-PCM, saddle 2 is lower than saddle 1, so their own lowest path would cross that one."]}, "run_times": ["search by a learned potential (OrbMol-v2) plus a model of solvation, 3 runs (29 atoms): 397 to 887 s each on 32 vCPUs (AMD EPYC).", "convergence of saddles, with the descents to their ends, by B3LYP-D4 in C-PCM water, in PySCF, 2 runs (29 atoms): 935 to 959 s each on 16 vCPUs (AMD EPYC).", "relaxation of the lowest candidates by B3LYP-D4 in C-PCM water, in PySCF, 3 runs (29 atoms): 94 to 750 s each on 16 vCPUs (AMD EPYC, Intel Xeon).", "vibrations by B3LYP-D4 in C-PCM water, in PySCF, 4 runs (29 atoms): 604 to 848 s each on 32 vCPUs (AMD EPYC).", "def2-TZVPD single points in PySCF, in four functionals in SMD water, and in ωB97M-V also in C-PCM and a vacuum, 5 runs (29 atoms): 559 to 683 s each on 8 vCPUs (AMD EPYC).", "search by a learned potential (OrbMol-v2) plus a model of solvation, 5 runs (14 to 15 atoms): 23 to 351 s each on 16 vCPUs (AMD EPYC, Intel Xeon).", "relaxation of the lowest candidates by B3LYP-D4 in C-PCM water, in PySCF, 6 runs (3 to 15 atoms): 17 to 277 s each on 4 vCPUs (AMD EPYC, Intel Xeon).", "vibrations by B3LYP-D4 in C-PCM water, in PySCF, 2 runs (14 to 15 atoms): 105 to 154 s each on 16 vCPUs (AMD EPYC).", "vibrations by B3LYP-D4 in C-PCM water, in PySCF, 4 runs (3 to 15 atoms): 7 to 371 s each on 4 vCPUs (AMD EPYC, Intel Xeon).", "def2-TZVPD single points in PySCF, in four functionals in SMD water, and in ωB97M-V also in C-PCM and a vacuum, 6 runs (3 to 15 atoms): 18 to 284 s each on 4 vCPUs (AMD EPYC, Intel Xeon).", "search by a learned potential (OrbMol-v2) plus a model of solvation, 2 runs (3 to 4 atoms): 10 to 60 s each on 4 vCPUs (AMD EPYC)."]}